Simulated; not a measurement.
{"formula": "YScPt4Si2", "space_group": "Amm2", "property": "relaxed structure and formation energy", "method": {"name": "r²SCAN", "program": "our DFT code", "known_error": "On alloys and other crystals with few anions or none in our tests, it missed measured formation enthalpies by 0.05 eV per atom and volumes by 1.5% on average. Its competing phases and elements may have used any of our builds. Put on one zero, their energies agreed within 0.13 meV per atom in nine of ten, but about one magnetic run in fifty ended in another state."}, "notes": ["A learned potential took the relaxation's first steps, and DFT finished it. No distortion of lower symmetry was looked for, except any that an order of spins or orbitals brings, so the crystal may be unstable against one.", "The values with spin–orbit coupling rest on a further run, with no atom moved. All the others leave it out. In our tests on six compounds, our DFT code and VASP differed by 0.01 eV per atom on average in the coupling's effect on the formation energy.", "The hull is built from a list of measured and predicted phases of these elements, in the same method. Most of those were relaxed by a learned potential and then loosely by DFT, which in a few left the potential's cell as it was.", "In our tests the cohesive energies of 22 transition metals missed by 0.4 eV per atom on average, and a compound carries its elements' errors in proportion.", "The states at the Fermi level are averaged over about 0.1 eV.", "A label such as Pt1 counts that element's sites, in the structure's order.", "The formation energy is relative to hcp Y (ferromagnetic in r²SCAN, unlike the real metal; the moments lower that metal by about 40 meV per Y atom), hcp Sc (ferromagnetic in r²SCAN, unlike the real metal; the moments lower that metal by about 40 meV per Sc atom), fcc Pt and diamond Si.", "Our list of phases has no other structure of this formula, so none was compared."], "values": {"formation_energy_eV_per_atom": -1.206, "energy_above_hull_meV_per_atom": 26, "cohesive_energy_eV_per_atom": 6.23, "band_gap_eV": 0.0, "states_at_fermi_level_per_eV_per_atom": 0.26, "unenhanced_sommerfeld_coefficient_mJ_per_K2_per_mol_of_atoms": 0.62, "density_g_per_cm3": 12.13, "volume_Å3_per_atom": 16.6, "magnetic_order": "none", "formation_energy_with_spin_orbit_eV_per_atom": -1.183, "band_gap_with_spin_orbit_eV": 0.0, "states_at_fermi_level_with_spin_orbit_per_eV_per_atom": 0.27, "dimensions_of_bonding": 3, "is_polar": true, "nearest_neighbours_Å": {"Pt–Si": 2.42, "Sc–Si": 2.81, "Y–Si": 2.82}, "neighbours": {"Y": "3 Si (1 at 2.82 and 2 at 2.88 Å), 10 Pt (4 at 2.98, 4 at 3.07 and 2 at 3.36 Å) and 2 Sc at 3.65 Å", "Sc": "3 Si (1 at 2.81 and 2 at 2.89 Å), 10 Pt (4 at 2.96, 4 at 3.03 and 2 at 3.37 Å) and 2 Y at 3.65 Å", "Pt1": "3 Si (1 at 2.42 and 2 at 2.54 Å), 4 Pt (1 at 2.86, 1 at 2.91 and 2 at 2.95 Å), 2 Sc at 2.96 Å and 3 Y (2 at 3.07 and 1 at 3.36 Å)", "Pt2": "3 Si (1 at 2.47 and 2 at 2.52 Å), 4 Pt (1 at 2.77, 1 at 2.91 and 2 at 2.95 Å), 2 Y at 2.98 Å and 3 Sc (2 at 3.03 and 1 at 3.37 Å)", "Si1": "6 Pt (2 at 2.47 and 4 at 2.54 Å) and 3 Y (1 at 2.82 and 2 at 2.88 Å)", "Si2": "6 Pt (2 at 2.42 and 4 at 2.52 Å) and 3 Sc (1 at 2.81 and 2 at 2.89 Å)"}, "shortest_distances_of_other_pairs_Å": {"Y–Y": 3.81, "Sc–Sc": 3.81, "Si–Si": 3.81}, "lowest_mixture_of_other_formulas": [{"formula": "Sc2Pt3Si2", "space_group": "Pbam", "share_of_atoms": 0.438, "formation_energy_eV_per_atom": -1.274, "structure_is_from": "the Materials Project"}, {"formula": "YPt3Si", "space_group": "P4mm", "share_of_atoms": 0.312, "formation_energy_eV_per_atom": -1.163, "structure_is_by_analogy": true}, {"formula": "YPt2Si", "space_group": "Pnma", "share_of_atoms": 0.25, "formation_energy_eV_per_atom": -1.244, "structure_is_from": "the Materials Project"}], "energy_above_that_mixture_meV_per_atom": 26}, "structure": {"cell": {"a": 7.007, "b": 3.807, "c": 9.96}, "sites": [["Y", "2a", 0, 0, 0], ["Sc", "2b", 0.5, 0, 0.1032], ["Pt", "4c", 0.2044, 0, 0.6951], ["Pt", "4c", 0.3022, 0, 0.4113], ["Si", "2a", 0, 0, 0.2828], ["Si", "2b", 0.5, 0, 0.8216]], "relaxed_in": "r²SCAN", "before_relaxation": {"source": "a calculated one from the Open Quantum Materials Database", "space_group": "Amm2", "cell": {"a": 7.067, "b": 3.801, "c": 10.029}, "sites": [["Y", "2a", 0, 0, 0], ["Sc", "2b", 0.5, 0, 0.1019], ["Pt", "4c", 0.2043, 0, 0.6938], ["Pt", "4c", 0.3025, 0, 0.4124], ["Si", "2a", 0, 0, 0.2825], ["Si", "2b", 0.5, 0, 0.8206]]}}, "notes_on_the_results": {"notes": ["No lower state came from starting with parallel spins.", "Its electrons could fill whole bands, but these overlap the next by at least 1.98 eV."]}, "run_times": {"relaxation_and_ground_state": ["The learned potential PET-MAD, first guess at the structure, which DFT may not use (8 atoms): 18 s on 4 vCPUs (AMD EPYC).", "Our DFT code, r²SCAN single point, 5 runs (8 atoms): from 11 s (240 k-points, light settings) to 27 s (750 k-points) on 4 vCPUs (AMD EPYC), summing to 90 s.", "Our DFT code, r²SCAN relaxation (8 atoms, 288 k-points, 6 steps): 13 s on 16 vCPUs (AMD EPYC).", "Our DFT code, r²SCAN single point with band energies (8 atoms, 320 k-points, bands at 295 k-points): 15 s on 16 vCPUs (AMD EPYC).", "Our DFT code, r²SCAN single point with density of states (8 atoms, 144 k-points, 1,152-point k-mesh for the density of states): 27 s on 4 vCPUs (AMD EPYC).", "Our DFT code, r²SCAN+SOC single point with density of states (8 atoms, 144 k-points, 1,152-point k-mesh for the density of states): 33 s on 16 vCPUs (AMD EPYC).", "Together these used 25 vCPU-minutes."]}}